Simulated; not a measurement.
{"formula": "TaSe2", "space_group": "P6_3mc", "property": "surface energy and work function", "of": {"face": "(0 0 0 1)", "terminations": ["Se, with Ta at 1.66 Å beneath it as cut", "Se, with Ta at 1.66 Å beneath it as cut"]}, "method": {"name": "r²SCAN+rVV10 on a slab", "program": "dft", "known_error": "In our r²SCAN tests on four faces of Fe and Ni, work functions were 0.25 to 1.0 eV too low, and Fe's mean surface energy matched measurement; other magnets' are untested."}, "notes": ["The slab was started in the crystal's magnetic order, and no other was tried at the face.", "The surface stress is rough: in our test on one face of a metal, it went from 0.8 to 1.9 N/m with the mesh and the thickness.", "Layers, chains or molecules can stay where the learned potential left them, with forces under the limit, so the outer atoms' moves are unsure.", "The moments are sizes, for each element's outermost atoms, however deep those lie. Each is within a sphere whose radius is about 0.4 of its atom's shortest bond, so a change in that bond at the face changes the value by that alone.", "The cut breaks no bond between nearest neighbours.", "The slab's two sides end in the same planes, but their atoms may lie differently, so its energy and stress are their means, and any pair of numbers has one for each.", "The slab is bare and stoichiometric. A learned potential (PET-OMat) chose its cut and starting positions, from which r²SCAN+rVV10 relaxed it, with its middle held. A reconstruction may have been missed, and no other thickness was tried.", "The values leave out spin–orbit coupling.", "The remaining notes are on the crystal's structure and ground state.", "The magnetic orders were compared without spin–orbit coupling, which is strong on Ta, and can change which is lowest."], "caution": "The crystal's structure or ground state is in some doubt; see the notes after the results.", "values": {"mean_surface_energy_J_per_m2": 0.19, "cleavage_energy_meV_per_A2": 24.1, "work_function_eV": [5.52, 5.51], "mean_tensile_surface_stress_averaged_over_directions_N_per_m": 0.0, "outer_atoms_move_out_from_slab_middle_A": [{"Se": 0.0}, {"Se": 0.01}], "moment_within_spheres_of_topmost_atoms_μB": [{"Ta": 0.39}, {"Ta": 0.39}], "their_moment_within_spheres_in_the_crystal_μB": [{"Ta": 0.4}, {"Ta": 0.39}]}, "measured": ["Measured on TaSe2 (P63/mmc): work function 5.5 eV (film, 4 layers, in-situ ultraviolet photoemission)."], "structure": {"cell": {"a": 3.455, "c": 25.884}, "sites": [["Ta", "2b", "1/3", "2/3", 0], ["Ta", "2b", "1/3", "2/3", 0.2492], ["Se", "2a", 0, 0, 0.0642], ["Se", "2a", 0, 0, 0.4356], ["Se", "2b", "1/3", "2/3", 0.685], ["Se", "2b", "1/3", "2/3", 0.8136]], "relaxed_in": "r²SCAN+rVV10", "starting_structure": "a calculated one from the Materials Project", "slab": {"atoms": 12, "thickness_A": 25.9, "surface_cell": {"a": 3.46, "b": 3.46, "gamma": 120.0}}}, "ground_state": {"method": "r²SCAN+rVV10", "program": "dft", "energy_above_hull_meV_per_atom": 0, "magnetic_order": "ferromagnetic", "kind_of_order_is_decided_in_this_method": false}, "notes_on_the_results": {"notes": ["Another cut of this face gives 0.19 J/m², as the mean of its two sides.", "The remaining notes are on the crystal's structure and ground state.", "The magnetic order is undecided, since the lowest states are too close to rank with confidence. DFT often gives a metal weak moments that the real one lacks, so this one's may not be real.", "Spin–orbit coupling takes the ground state's density of states at the Fermi level from 0.45 to 0.61 per eV per atom. So large a change may come from a sharp peak, and is then unreliable.", "Spin–orbit coupling takes the ground state's largest spin moment from 0.41 to 0.27 μB."]}, "run_times": {"this_property": ["The learned potential PET-OMat, first guess at the structure, which DFT may not use (12 atoms): 13 s on 4 vCPUs (AMD EPYC).", "The learned potential PET-OMat, screening and relaxations of candidate slabs (at most 96 atoms, 12 faces): 3.0 min on 16 vCPUs (Intel Xeon).", "r²SCAN+rVV10 relaxation in a fixed cell, 2 runs (12 atoms, 121 k-points, spin-polarised, cell with vacuum, 3 steps): 20 to 24 s each on 16 vCPUs (AMD EPYC).", "r²SCAN+rVV10 single point, 3 runs (12 atoms, spin-polarised): from 28 s (256 k-points, cell with vacuum) to 42 s (768 k-points) on 16 vCPUs (AMD EPYC), summing to 99 s.", "Together these used 88 vCPU-minutes.", "These runs were for 2 cuts of its faces together."]}}